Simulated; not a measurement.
{"formula": "Sr2SiSe2S2", "space_group": "P2_1/m", "property": "Seebeck coefficient against doping and temperature", "of": {"carriers": "holes"}, "method": {"name": "Boltzmann equation at a constant relaxation time, on r²SCAN's bands with spin–orbit coupling and without rVV10", "program": "The DFT code and BoltzTraP2 26.3.1", "known_error": "In our only tests with gaps over 1 eV in r²SCAN, on three oxides and TiCoSb, whose gaps reach 2.2 eV, it fell short of all 14 measured coefficients, typically by a third."}, "notes": ["BoltzTraP2 interpolated the bands from 348 k-points that symmetry leaves distinct, and misses further points near the edges by about 1 meV.", "Each mass is that of one parabolic band with as many holes and the same conductivity or Seebeck coefficient.", "The values without an axis are for grains of all orientations side by side. In so low a symmetry the axes are the conductivity's principal ones, which are found anew at each doping and temperature.", "While one sign of carrier conducts, the coefficient depends on how the relaxation time changes with energy, and not on its length. The second set of values has scattering in proportion to the density of states, which in doped crystals missed measurements by more, nearly always falling short, and sometimes had the wrong sign.", "The highest power factor is sought among the dopings of 10¹⁷ to 10²¹ per cm³ that give the coefficient the carriers' own sign, and leave the Fermi level within 0.5 eV of the gap.", "Doping only moves the Fermi level in the static crystal's bands, which is crude at 10²¹ per cm³. Phonon drag and polarons are left out, and whether the crystal can be so doped or so heated isn't calculated.", "The remaining notes are on the crystal's structure and ground state.", "The gap in r²SCAN+rVV10 is typically 20 to 30% too narrow, by our tests."], "structure": {"cell": {"a": 6.773, "b": 6.647, "c": 8.355, "beta": 108.03}, "sites": [["Sr", "2e", 0.219, 0.25, 0.0514], ["Sr", "2e", 0.2517, 0.25, 0.5631], ["Si", "2e", 0.7838, 0.25, 0.2013], ["Se", "2e", 0.591, 0.25, 0.3802], ["Se", "2e", 0.6127, 0.25, 0.9221], ["S", "4f", 0.0112, 0.5011, 0.7425]], "relaxed_in": "r²SCAN+rVV10", "starting_structure": "a guess, made by putting other elements into another crystal's structure, and relaxing or resizing it with learned potentials"}, "values": {"net_doping_per_cm3": [1e+18, 1e+19, 1e+20, 1e+21], "seebeck_coefficient_microvolt_per_K": {"300 K": [481, 287, 122, 35], "600 K": [588, 391, 205, 61], "900 K": [647, 450, 257, 89]}, "seebeck_coefficient_with_scattering_by_density_of_states_microvolt_per_K": {"300 K": [415, 223, 63, 5], "600 K": [511, 314, 129, 14], "900 K": [572, 374, 182, 32]}, "seebeck_coefficient_by_axis_microvolt_per_K": {"best conducting": {"300 K": [483, 289, 125, 47], "600 K": [596, 400, 216, 74], "900 K": [658, 461, 268, 97]}, "second": {"300 K": [478, 284, 117, -5], "600 K": [571, 374, 185, 11], "900 K": [621, 423, 228, 48]}, "third": {"300 K": [478, 283, 114, -5], "600 K": [567, 370, 180, 16], "900 K": [620, 422, 228, 73]}}, "conductivity_over_relaxation_time_1e18_per_ohm_m_s": {"300 K": [0.034, 0.34, 3.0, 16], "600 K": [0.026, 0.26, 2.4, 15], "900 K": [0.02, 0.2, 1.9, 12]}, "conductivity_over_relaxation_time_by_axis_1e18_per_ohm_m_s": {"best conducting": {"300 K": [0.067, 0.66, 5.9, 38], "600 K": [0.053, 0.53, 5.0, 34], "900 K": [0.043, 0.42, 4.0, 29]}, "second": {"300 K": [0.022, 0.22, 1.9, 7.6], "600 K": [0.016, 0.16, 1.4, 6.0], "900 K": [0.011, 0.11, 0.99, 4.9]}, "third": {"300 K": [0.014, 0.14, 1.2, 3.9], "600 K": [0.01, 0.099, 0.87, 3.3], "900 K": [0.0067, 0.067, 0.61, 2.9]}}, "fermi_level_below_the_valence_band_top_eV": {"300 K": [-0.08, -0.02, 0.07, 0.24], "600 K": [-0.23, -0.11, 0.03, 0.23], "900 K": [-0.4, -0.22, -0.04, 0.21]}, "conductivity_mass_in_electron_masses": {"300 K": [0.82, 0.84, 0.94, 1.7], "600 K": [1.1, 1.1, 1.2, 1.9], "900 K": [1.4, 1.4, 1.5, 2.3]}, "seebeck_mass_in_electron_masses": {"300 K": [0.91, 0.92, 0.99, 1.2], "600 K": [1.0, 1.0, 1.1, 1.0], "900 K": [1.1, 1.1, 1.1, 1.0]}, "highest_power_factor_over_relaxation_time_1e10_W_per_m_K2_s": {"300 K": 4.4, "600 K": 11, "900 K": 15}, "doping_at_that_power_factor_per_cm3": {"300 K": 9e+19, "600 K": 2e+20, "900 K": 3e+20}, "seebeck_coefficient_at_that_power_factor_microvolt_per_K": {"300 K": 128, "600 K": 155, "900 K": 174}, "gap_of_these_bands_eV": 2.72}, "ground_state": {"method": "r²SCAN+rVV10", "program": "dft", "energy_above_hull_meV_per_atom": 0, "magnetic_order": "none"}, "notes_on_the_results": {"notes": ["The bands have a gap of 2.72 eV, against a gap of 2.74 eV without spin–orbit coupling.", "Within 0.3 eV of their top, the valence bands have maxima at Γ (one valley)."]}, "run_times": {"this_property": ["r²SCAN single point (14 atoms, 24 k-points): 11 s on 4 vCPUs (AMD EPYC).", "r²SCAN single point (14 atoms, 120 k-points): 9 s on 16 vCPUs (AMD EPYC).", "r²SCAN single point with band energies (14 atoms, 24 k-points, bands at 76 k-points): 13 s on 16 vCPUs (AMD EPYC).", "r²SCAN single point with band energies (14 atoms, 24 k-points, bands at 23 k-points): 16 s on 4 vCPUs (AMD EPYC).", "r²SCAN+SOC single point with band energies, 3 runs (14 atoms, 24 k-points): from 22 s (bands at 39 k-points) to 93 s (bands at 184 k-points) on 16 vCPUs (AMD EPYC), summing to 3.4 min.", "BoltzTraP2, band interpolation and Boltzmann transport (14 atoms, 12 bands, 348 irreducible k-points): 4 s on 4 vCPUs (AMD EPYC).", "BoltzTraP2, band interpolation and search for valleys (14 atoms, 12 bands, 348 irreducible k-points): 3 s on 4 vCPUs (AMD EPYC).", "Together these used 62 vCPU-minutes."]}}